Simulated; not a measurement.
{"material": "amorphous Hf₀.₈Pr₀.₂O₁.₉ on GaN", "family": "amorphous insulators on GaN and silicon carbide", "design": {"channel": "GaN", "host": "Hf", "guest": "Pr", "share": 0.2, "nitrogen": 0}, "what": "one periodic stack of amorphous Hf₀.₈Pr₀.₂O₁.₉ and GaN(0001), with two interfaces", "formula": "Ga120Hf32Pr8H18N120O85", "method": "Quenched from the melt with the learned potential PET-MAD, and partly relaxed in r²SCAN (our DFT code) with the channel's inner planes held. The barriers use this stack's line-up, HSE06 edges for the channel, and dielectric-dependent PBE0 edges for the vibrating glass. The channel is two mirrored halves, whose backs are capped with hydrogen and face each other across a gap.", "check_against_measurements": {"summary": "Barriers for holes were compared with 18 photoemission values from three groups, mostly of simple oxides on GaN. A change of insulator within one group's values was 0.63 eV off, against 1.03 eV for predicting no change, but among the metal oxides alone it was hardly better than predicting no change. Barriers for electrons failed the same check (1.6 eV off, no better than no change), and oxynitrides, the interface's own dipole and the other properties are unchecked.", "properties": {"barrier for holes": {"bar": "missed, with an error in a change of 0.63 eV, where 0.5 was allowed and predicting no change gives 1.03", "least_change_taken_as_resolved": "0.65 eV"}}, "failed": {"barrier for electrons": "an error in a change of 1.63 eV, against a bar of 0.50 and 1.60 for predicting no change"}}, "known_limit": "Against 12 measured cases on GaN and SiC, ten of this method's conduction edges were within about 0.8 eV, as often high as low. MgO's was about 3 eV too low, and that of an oxide of Al and Ti 1.5 eV too high. So a change in the barrier for electrons between insulators was no better than predicting none. Where our DFT code holds a lanthanide's 4f shell in the core, it uses pslibrary's PAW files with an added f projector. That projector was set by agreement with VASP, so a repeat in VASP isn't wholly independent.", "caveats": ["The learned potential treated Pr as La. DFT has Pr with its 4f shell in the core, so the edges leave out any 4f levels.", "By our own rule, a cell is partly crystallised if its cations' strongest Bragg peak is over half a perfect crystal's. Glassy ones have 0.15 to 0.4 of it, and some lie between.", "The hybrid's gaps of these glasses can miss those of real films by about 2 eV either way. Silica's is 9.9 eV against a measured 8.9 (Afanas'ev and Stesmans, 2000), and MgO's barriers on GaN are 2.3 eV for holes and 0.1 for electrons, against a measured 1.2 and 2.8 (Supardan and colleagues, 2019)."], "against_photoemission": "This very pair wasn't compared. In the check's HfO₂ on GaN, the barrier for holes is 0.31 eV above the median of 2 series of measurements (whose values span 1.3 eV). This design may miss by another amount.", "quench_ps": 13.8, "partly_crystallised": false, "strongest_bragg_peak_of_the_cations": 0.27, "barriers_ev": {"electrons": 2.252, "holes": 0.694}, "r2scan_gap_at_one_k_point_ev": 1.955, "largest_force_left_ev_angstrom": 0.148, "structure_from_learned_potential": {"lattice_angstrom": [[9.567, 5.524, 0.0], [-9.567, 5.524, 0.0], [0.0, 0.0, 47.204]], "sites_fractional": [["Ga", 0.9975, 0.4951, 0.5931], ["Ga", 0.1688, 0.8346, 0.5944], ["Ga", 0.0033, 0.0025, 0.5943], ["Ga", 0.1646, 0.3341, 0.5954], ["Ga", 0.3349, 0.6654, 0.587], ["Ga", 0.3325, 0.1689, 0.5953], ["Ga", 0.5024, 0.5005, 0.5943], ["Ga", 0.6742, 0.8348, 0.5974], ["Ga", 0.5043, 0.9994, 0.5945], ["Ga", 0.6655, 0.3321, 0.5943], ["Ga", 0.8336, 0.6672, 0.5947], ["Ga", 0.8345, 0.163, 0.5939], ["N", 0.1664, 0.6652, 0.5808], ["N", 0.3362, 0.0005, 0.5818], ["N", 0.1682, 0.1696, 0.5807], ["N", 0.3349, 0.4988, 0.5805], ["N", 0.5051, 0.8321, 0.5814], ["N", 0.4998, 0.3321, 0.5808], ["N", 0.6692, 0.6695, 0.5813], ["N", 0.834, 0.9978, 0.5807], ["N", 0.6673, 0.1662, 0.5808], ["N", 0.8324, 0.5003, 0.5806], ["N", 0.0019, 0.8327, 0.5811], ["N", 0.9989, 0.3314, 0.5801], ["Ga", 0.165, 0.6666, 0.5385], ["Ga", 0.3339, 0.0008, 0.5399], ["Ga", 0.167, 0.167, 0.5396], ["Ga", 0.3333, 0.4975, 0.5387], ["Ga", 0.5032, 0.8351, 0.539], ["Ga", 0.4998, 0.3327, 0.5395], ["Ga", 0.6673, 0.6676, 0.5399], ["Ga", 0.8335, 0.9995, 0.5396], ["Ga", 0.6672, 0.1673, 0.5395], ["Ga", 0.8325, 0.5001, 0.5393], ["Ga", 0.9997, 0.8333, 0.5396], ["Ga", 1.0, 0.3326, 0.5392], ["N", 0.0, 0.5, 0.5258], ["N", 0.1667, 0.8333, 0.5258], ["N", 0.0, 0.0, 0.5258], ["N", 0.1667, 0.3333, 0.5258], ["N", 0.3333, 0.6667, 0.5258], ["N", 0.3333, 0.1667, 0.5258], ["N", 0.5, 0.5, 0.5258], ["N", 0.6667, 0.8333, 0.5258], ["N", 0.5, 0.0, 0.5258], ["N", 0.6667, 0.3333, 0.5258], ["N", 0.8333, 0.6667, 0.5258], ["N", 0.8333, 0.1667, 0.5258], ["Ga", 0.0, 0.5, 0.4843], ["Ga", 0.1667, 0.8333, 0.4843], ["Ga", 0.0, 0.0, 0.4843], ["Ga", 0.1667, 0.3333, 0.4843], ["Ga", 0.3333, 0.6667, 0.4843], ["Ga", 0.3333, 0.1667, 0.4843], ["Ga", 0.5, 0.5, 0.4843], ["Ga", 0.6667, 0.8333, 0.4843], ["Ga", 0.5, 0.0, 0.4843], ["Ga", 0.6667, 0.3333, 0.4843], ["Ga", 0.8333, 0.6667, 0.4843], ["Ga", 0.8333, 0.1667, 0.4843], ["N", 0.1667, 0.6667, 0.4708], ["N", 0.3333, 1.0, 0.4708], ["N", 0.1667, 0.1667, 0.4708], ["N", 0.3333, 0.5, 0.4708], ["N", 0.5, 0.8333, 0.4708], ["N", 0.5, 0.3333, 0.4708], ["N", 0.6667, 0.6667, 0.4708], ["N", 0.8333, 1.0, 0.4708], ["N", 0.6667, 0.1667, 0.4708], ["N", 0.8333, 0.5, 0.4708], ["N", 0.0, 0.8333, 0.4708], ["N", 1.0, 0.3333, 0.4708], ["Ga", 0.1667, 0.6667, 0.4293], ["Ga", 0.3333, 1.0, 0.4293], ["Ga", 0.1667, 0.1667, 0.4293], ["Ga", 0.3333, 0.5, 0.4293], ["Ga", 0.5, 0.8333, 0.4293], ["Ga", 0.5, 0.3333, 0.4293], ["Ga", 0.6667, 0.6667, 0.4293], ["Ga", 0.8333, 1.0, 0.4293], ["Ga", 0.6667, 0.1667, 0.4293], ["Ga", 0.8333, 0.5, 0.4293], ["Ga", 0.0, 0.8333, 0.4293], ["Ga", 1.0, 0.3333, 0.4293], ["N", 0.0, 0.5, 0.4158], ["N", 0.1667, 0.8333, 0.4158], ["N", 0.0, 0.0, 0.4158], ["N", 0.1667, 0.3333, 0.4158], ["N", 0.3333, 0.6667, 0.4158], ["N", 0.3333, 0.1667, 0.4158], ["N", 0.5, 0.5, 0.4158], ["N", 0.6667, 0.8333, 0.4158], ["N", 0.5, 0.0, 0.4158], ["N", 0.6667, 0.3333, 0.4158], ["N", 0.8333, 0.6667, 0.4158], ["N", 0.8333, 0.1667, 0.4158], ["Ga", 0.0, 0.5, 0.3743], ["Ga", 0.1667, 0.8333, 0.3743], ["Ga", 0.0, 0.0, 0.3743], ["Ga", 0.1667, 0.3333, 0.3743], ["Ga", 0.3333, 0.6667, 0.3743], ["Ga", 0.3333, 0.1667, 0.3743], ["Ga", 0.5, 0.5, 0.3743], ["Ga", 0.6667, 0.8333, 0.3743], ["Ga", 0.5, 0.0, 0.3743], ["Ga", 0.6667, 0.3333, 0.3743], ["Ga", 0.8333, 0.6667, 0.3743], ["Ga", 0.8333, 0.1667, 0.3743], ["N", 0.1667, 0.6667, 0.3607], ["N", 0.3333, 1.0, 0.3607], ["N", 0.1667, 0.1667, 0.3607], ["N", 0.3333, 0.5, 0.3607], ["N", 0.5, 0.8333, 0.3607], ["N", 0.5, 0.3333, 0.3607], ["N", 0.6667, 0.6667, 0.3607], ["N", 0.8333, 1.0, 0.3607], ["N", 0.6667, 0.1667, 0.3607], ["N", 0.8333, 0.5, 0.3607], ["N", 0.0, 0.8333, 0.3607], ["N", 1.0, 0.3333, 0.3607], ["H", 0.3333, 1.0, 0.3391], ["H", 0.1667, 0.1667, 0.3391], ["H", 0.3333, 0.5, 0.3391], ["H", 0.5, 0.8333, 0.3391], ["H", 0.6667, 0.6667, 0.3391], ["H", 0.6667, 0.1667, 0.3391], ["H", 0.8333, 0.5, 0.3391], ["H", 0.0, 0.8333, 0.3391], ["H", 1.0, 0.3333, 0.3391], ["Ga", 0.9974, 0.4931, 0.0004], ["Ga", 0.1685, 0.8314, 0.9986], ["Ga", 0.0003, 0.9989, 0.0003], ["Ga", 0.165, 0.3291, 1.0], ["Ga", 0.3343, 0.6642, 0.998], ["Ga", 0.3267, 0.1583, 0.0024], ["Ga", 0.498, 0.4981, 0.9997], ["Ga", 0.6653, 0.8269, 0.9986], ["Ga", 0.5024, 0.0017, 0.0006], ["Ga", 0.6656, 0.3316, 0.0095], ["Ga", 0.836, 0.6661, 0.0012], ["Ga", 0.836, 0.1626, 0.0006], ["N", 0.1661, 0.6627, 0.0124], ["N", 0.333, 0.9949, 0.0143], ["N", 0.1636, 0.1636, 0.0148], ["N", 0.3313, 0.4968, 0.0134], ["N", 0.5017, 0.8334, 0.0124], ["N", 0.4964, 0.3295, 0.0138], ["N", 0.6659, 0.661, 0.0136], ["N", 0.8299, 0.9936, 0.0136], ["N", 0.6708, 0.1664, 0.0146], ["N", 0.8332, 0.499, 0.0149], ["N", 0.0038, 0.8336, 0.0136], ["N", 0.0002, 0.3301, 0.014], ["Ga", 0.1676, 0.6668, 0.0542], ["Ga", 0.3327, 0.9984, 0.0553], ["Ga", 0.1652, 0.1663, 0.0556], ["Ga", 0.3325, 0.4998, 0.0546], ["Ga", 0.5004, 0.8326, 0.0543], ["Ga", 0.4974, 0.3335, 0.0562], ["Ga", 0.6666, 0.6664, 0.0549], ["Ga", 0.8327, 0.9984, 0.0548], ["Ga", 0.6673, 0.1642, 0.0564], ["Ga", 0.8359, 0.5024, 0.0565], ["Ga", 0.0017, 0.8344, 0.0549], ["Ga", 0.0005, 0.333, 0.0551], ["N", 0.0, 0.5, 0.0686], ["N", 0.1667, 0.8333, 0.0686], ["N", 0.0, 0.0, 0.0686], ["N", 0.1667, 0.3333, 0.0686], ["N", 0.3333, 0.6667, 0.0686], ["N", 0.3333, 0.1667, 0.0686], ["N", 0.5, 0.5, 0.0686], ["N", 0.6667, 0.8333, 0.0686], ["N", 0.5, 0.0, 0.0686], ["N", 0.6667, 0.3333, 0.0686], ["N", 0.8333, 0.6667, 0.0686], ["N", 0.8333, 0.1667, 0.0686], ["Ga", 0.0, 0.5, 0.11], ["Ga", 0.1667, 0.8333, 0.11], ["Ga", 0.0, 0.0, 0.11], ["Ga", 0.1667, 0.3333, 0.11], ["Ga", 0.3333, 0.6667, 0.11], ["Ga", 0.3333, 0.1667, 0.11], ["Ga", 0.5, 0.5, 0.11], ["Ga", 0.6667, 0.8333, 0.11], ["Ga", 0.5, 0.0, 0.11], ["Ga", 0.6667, 0.3333, 0.11], ["Ga", 0.8333, 0.6667, 0.11], ["Ga", 0.8333, 0.1667, 0.11], ["N", 0.1667, 0.6667, 0.1236], ["N", 0.3333, 1.0, 0.1236], ["N", 0.1667, 0.1667, 0.1236], ["N", 0.3333, 0.5, 0.1236], ["N", 0.5, 0.8333, 0.1236], ["N", 0.5, 0.3333, 0.1236], ["N", 0.6667, 0.6667, 0.1236], ["N", 0.8333, 1.0, 0.1236], ["N", 0.6667, 0.1667, 0.1236], ["N", 0.8333, 0.5, 0.1236], ["N", 0.0, 0.8333, 0.1236], ["N", 1.0, 0.3333, 0.1236], ["Ga", 0.1667, 0.6667, 0.1651], ["Ga", 0.3333, 1.0, 0.1651], ["Ga", 0.1667, 0.1667, 0.1651], ["Ga", 0.3333, 0.5, 0.1651], ["Ga", 0.5, 0.8333, 0.1651], ["Ga", 0.5, 0.3333, 0.1651], ["Ga", 0.6667, 0.6667, 0.1651], ["Ga", 0.8333, 1.0, 0.1651], ["Ga", 0.6667, 0.1667, 0.1651], ["Ga", 0.8333, 0.5, 0.1651], ["Ga", 0.0, 0.8333, 0.1651], ["Ga", 1.0, 0.3333, 0.1651], ["N", 0.0, 0.5, 0.1786], ["N", 0.1667, 0.8333, 0.1786], ["N", 0.0, 0.0, 0.1786], ["N", 0.1667, 0.3333, 0.1786], ["N", 0.3333, 0.6667, 0.1786], ["N", 0.3333, 0.1667, 0.1786], ["N", 0.5, 0.5, 0.1786], ["N", 0.6667, 0.8333, 0.1786], ["N", 0.5, 0.0, 0.1786], ["N", 0.6667, 0.3333, 0.1786], ["N", 0.8333, 0.6667, 0.1786], ["N", 0.8333, 0.1667, 0.1786], ["Ga", 0.0, 0.5, 0.2201], ["Ga", 0.1667, 0.8333, 0.2201], ["Ga", 0.0, 0.0, 0.2201], ["Ga", 0.1667, 0.3333, 0.2201], ["Ga", 0.3333, 0.6667, 0.2201], ["Ga", 0.3333, 0.1667, 0.2201], ["Ga", 0.5, 0.5, 0.2201], ["Ga", 0.6667, 0.8333, 0.2201], ["Ga", 0.5, 0.0, 0.2201], ["Ga", 0.6667, 0.3333, 0.2201], ["Ga", 0.8333, 0.6667, 0.2201], ["Ga", 0.8333, 0.1667, 0.2201], ["N", 0.1667, 0.6667, 0.2336], ["N", 0.3333, 1.0, 0.2336], ["N", 0.1667, 0.1667, 0.2336], ["N", 0.3333, 0.5, 0.2336], ["N", 0.5, 0.8333, 0.2336], ["N", 0.5, 0.3333, 0.2336], ["N", 0.6667, 0.6667, 0.2336], ["N", 0.8333, 1.0, 0.2336], ["N", 0.6667, 0.1667, 0.2336], ["N", 0.8333, 0.5, 0.2336], ["N", 0.0, 0.8333, 0.2336], ["N", 1.0, 0.3333, 0.2336], ["H", 0.3333, 1.0, 0.2552], ["H", 0.1667, 0.1667, 0.2552], ["H", 0.3333, 0.5, 0.2552], ["H", 0.5, 0.8333, 0.2552], ["H", 0.6667, 0.6667, 0.2552], ["H", 0.6667, 0.1667, 0.2552], ["H", 0.8333, 0.5, 0.2552], ["H", 0.0, 0.8333, 0.2552], ["H", 1.0, 0.3333, 0.2552], ["O", 0.5021, 0.3639, 0.8052], ["O", 0.9779, 0.4899, 0.6322], ["O", 0.0752, 0.5844, 0.8019], ["O", 0.3575, 0.8002, 0.7934], ["O", 0.1684, 0.8172, 0.6338], ["Hf", 0.9744, 0.078, 0.7766], ["O", 0.606, 0.4466, 0.8778], ["O", 0.5615, 0.6617, 0.8612], ["O", 0.7739, 0.5622, 0.7805], ["Pr", 0.7358, 0.1666, 0.8307], ["Hf", 0.3235, 0.3123, 0.938], ["Hf", 0.7881, 0.1806, 0.7165], ["O", 0.6707, 0.6232, 0.69], ["O", 0.3495, 0.7397, 0.7399], ["Hf", 0.9471, 0.5055, 0.7155], ["O", 0.7363, 0.2902, 0.8741], ["Pr", 0.2975, 0.3133, 0.781], ["Hf", 0.1673, 0.6733, 0.7647], ["Hf", 0.0106, 0.9766, 0.8384], ["O", 0.3036, 0.9971, 0.7072], ["O", 0.3267, 0.4778, 0.7005], ["Pr", 0.7405, 0.2655, 0.9339], ["O", 0.8393, 0.4963, 0.9118], ["O", 0.9363, 0.2857, 0.9106], ["O", 0.7717, 0.3306, 0.7365], ["O", 0.2676, 0.526, 0.7833], ["O", 0.6151, 0.9883, 0.7202], ["Hf", 0.0152, 0.6455, 0.9381], ["O", 0.8556, 0.8229, 0.8651], ["Pr", 0.2994, 0.9643, 0.8132], ["O", 0.4937, 0.3764, 0.7469], ["O", 0.8334, 0.4893, 0.6785], ["O", 0.1419, 0.0775, 0.8052], ["O", 0.8536, 0.9484, 0.8103], ["O", 0.2997, 0.4171, 0.8309], ["Hf", 0.829, 0.3116, 0.6543], ["O", 0.4763, 0.4788, 0.9607], ["O", 0.1537, 0.2958, 0.9612], ["O", 0.569, 0.6455, 0.8035], ["O", 0.8423, 0.9751, 0.9133], ["O", 0.673, 0.1441, 0.6783], ["O", 0.6753, 0.3383, 0.6342], ["Hf", 0.5235, 0.2383, 0.879], ["O", 0.1579, 0.9425, 0.8551], ["Pr", 0.4365, 0.9895, 0.744], ["Hf", 0.4856, 0.6472, 0.9333], ["Hf", 0.516, 0.4888, 0.8399], ["O", 0.4872, 0.3539, 0.6837], ["O", 0.5096, 0.9766, 0.6332], ["O", 0.5016, 0.1386, 0.7816], ["O", 0.5413, 0.089, 0.9075], ["O", 0.519, 0.0575, 0.9634], ["Hf", 0.1308, 0.4409, 0.8192], ["O", 0.1659, 0.3564, 0.6331], ["O", 0.9378, 0.3892, 0.8378], ["O", 0.3749, 0.278, 0.861], ["Pr", 0.3538, 0.0138, 0.6607], ["Hf", 0.7829, 0.7397, 0.7949], ["O", 0.4882, 0.0844, 0.8504], ["O", 0.9572, 0.6107, 0.8606], ["O", 0.9783, 0.7869, 0.6825], ["O", 0.117, 0.5154, 0.7337], ["Hf", 0.9608, 0.4333, 0.881], ["O", 0.1565, 0.2005, 0.9108], ["O", 0.6979, 0.8538, 0.6371], ["O", 0.5181, 0.5029, 0.6323], ["Hf", 0.7901, 0.6183, 0.881], ["Pr", 0.2158, 0.2545, 0.6655], ["Hf", 0.692, 0.8366, 0.8804], ["Hf", 0.1382, 0.7825, 0.8777], ["O", 0.2899, 0.9003, 0.9052], ["O", 0.689, 0.6858, 0.9113], ["O", 0.5158, 0.8032, 0.9054], ["O", 0.4295, 0.2243, 0.9182], ["O", 0.3236, 0.164, 0.6342], ["O", 0.2961, 0.7962, 0.8552], ["O", 0.0442, 0.0471, 0.6881], ["Hf", 0.3644, 0.0291, 0.9386], ["O", 0.1073, 0.6134, 0.9045], ["O", 0.9731, 0.7721, 0.9103], ["O", 0.8254, 0.16, 0.6326], ["O", 0.7339, 0.5802, 0.8357], ["O", 0.3037, 0.1426, 0.9638], ["O", 0.9382, 0.3232, 0.6915], ["Hf", 0.7044, 0.8753, 0.7346], ["O", 0.7639, 0.9265, 0.6909], ["O", 0.8598, 0.8598, 0.7578], ["O", 0.8399, 0.1641, 0.9617], ["O", 0.9581, 0.4779, 0.9625], ["Hf", 0.4608, 0.7075, 0.7784], ["O", 0.0094, 0.0071, 0.6326], ["Hf", 0.4631, 0.9219, 0.8797], ["O", 0.962, 0.7726, 0.8124], ["Hf", 0.6179, 0.9395, 0.6641], ["O", 0.2104, 0.8774, 0.7648], ["O", 0.9995, 0.6625, 0.7414], ["O", 0.5521, 0.6701, 0.7404], ["Hf", 0.8466, 0.8219, 0.938], ["O", 0.1839, 0.8326, 0.959], ["O", 0.8705, 0.681, 0.9627], ["Hf", 0.5089, 0.4963, 0.7134], ["Hf", 0.9809, 0.1561, 0.934], ["O", 0.667, 0.785, 0.9603], ["O", 0.8359, 0.6668, 0.635], ["O", 0.3614, 0.6633, 0.9601], ["Hf", 0.8956, 0.895, 0.664], ["O", 0.1171, 0.6306, 0.686], ["O", 0.0347, 0.2622, 0.7971], ["O", 0.6488, 0.9684, 0.8608], ["O", 0.6271, 0.8969, 0.7715], ["Hf", 0.8849, 0.5464, 0.8172], ["Hf", 0.2856, 0.6331, 0.7033], ["Hf", 0.2162, 0.3108, 0.8727], ["O", 0.8644, 0.0968, 0.7437], ["Hf", 0.646, 0.488, 0.658], ["O", 0.0458, 0.1523, 0.8568], ["Hf", 0.0063, 0.6643, 0.655], ["Hf", 0.6225, 0.3494, 0.775], ["O", 0.3625, 0.4674, 0.9101], ["Pr", 0.0817, 0.9169, 0.7262], ["O", 0.1364, 0.1318, 0.7519], ["O", 0.1428, 0.4438, 0.8656], ["O", 0.9777, 0.9961, 0.9611], ["O", 0.4349, 0.794, 0.6803], ["O", 0.752, 0.3464, 0.8044]]}, "structure_after_r2scan": {"lattice_angstrom": [[9.567, 5.524, 0.0], [-9.567, 5.524, 0.0], [0.0, 0.0, 47.204]], "sites_fractional": [["Ga", 0.9968, 0.4964, 0.5932], ["Ga", 0.1662, 0.8342, 0.5936], ["Ga", 0.0021, 0.0034, 0.5934], ["Ga", 0.1643, 0.3356, 0.5953], ["Ga", 0.3342, 0.6659, 0.588], ["Ga", 0.3313, 0.1698, 0.5959], ["Ga", 0.501, 0.5021, 0.5944], ["Ga", 0.6734, 0.8379, 0.598], ["Ga", 0.5029, 0.0013, 0.5951], ["Ga", 0.6646, 0.334, 0.5944], ["Ga", 0.8314, 0.6679, 0.5943], ["Ga", 0.8348, 0.166, 0.5938], ["N", 0.1661, 0.6658, 0.5806], ["N", 0.3348, 0.0013, 0.5818], ["N", 0.1682, 0.1709, 0.5805], ["N", 0.3346, 0.5004, 0.5801], ["N", 0.5039, 0.8338, 0.5818], ["N", 0.4988, 0.3335, 0.5809], ["N", 0.6676, 0.6719, 0.5814], ["N", 0.8326, 0.9995, 0.5805], ["N", 0.6661, 0.1675, 0.5809], ["N", 0.8315, 0.5013, 0.5803], ["N", 0.0, 0.8329, 0.5805], ["N", 0.999, 0.3336, 0.5798], ["Ga", 0.1651, 0.6664, 0.5387], ["Ga", 0.334, 0.0013, 0.5401], ["Ga", 0.1673, 0.1675, 0.5397], ["Ga", 0.3334, 0.4981, 0.5388], ["Ga", 0.5031, 0.8353, 0.5395], ["Ga", 0.4996, 0.3328, 0.5398], ["Ga", 0.6671, 0.6681, 0.5401], ["Ga", 0.833, 0.9997, 0.5397], ["Ga", 0.6669, 0.1674, 0.5397], ["Ga", 0.8324, 0.5002, 0.5394], ["Ga", 0.9994, 0.8332, 0.5395], ["Ga", 1.0, 0.3328, 0.5393], ["N", 0.0, 0.5, 0.5258], ["N", 0.1667, 0.8333, 0.5258], ["N", 0.0, 0.0, 0.5258], ["N", 0.1667, 0.3333, 0.5258], ["N", 0.3333, 0.6667, 0.5258], ["N", 0.3333, 0.1667, 0.5258], ["N", 0.5, 0.5, 0.5258], ["N", 0.6667, 0.8333, 0.5258], ["N", 0.5, 0.0, 0.5258], ["N", 0.6667, 0.3333, 0.5258], ["N", 0.8333, 0.6667, 0.5258], ["N", 0.8333, 0.1667, 0.5258], ["Ga", 0.0, 0.5, 0.4843], ["Ga", 0.1667, 0.8333, 0.4843], ["Ga", 0.0, 0.0, 0.4843], ["Ga", 0.1667, 0.3333, 0.4843], ["Ga", 0.3333, 0.6667, 0.4843], ["Ga", 0.3333, 0.1667, 0.4843], ["Ga", 0.5, 0.5, 0.4843], ["Ga", 0.6667, 0.8333, 0.4843], ["Ga", 0.5, 0.0, 0.4843], ["Ga", 0.6667, 0.3333, 0.4843], ["Ga", 0.8333, 0.6667, 0.4843], ["Ga", 0.8333, 0.1667, 0.4843], ["N", 0.1667, 0.6667, 0.4708], ["N", 0.3333, 1.0, 0.4708], ["N", 0.1667, 0.1667, 0.4708], ["N", 0.3333, 0.5, 0.4708], ["N", 0.5, 0.8333, 0.4708], ["N", 0.5, 0.3333, 0.4708], ["N", 0.6667, 0.6667, 0.4708], ["N", 0.8333, 1.0, 0.4708], ["N", 0.6667, 0.1667, 0.4708], ["N", 0.8333, 0.5, 0.4708], ["N", 0.0, 0.8333, 0.4708], ["N", 1.0, 0.3333, 0.4708], ["Ga", 0.1667, 0.6667, 0.4293], ["Ga", 0.3333, 1.0, 0.4293], ["Ga", 0.1667, 0.1667, 0.4293], ["Ga", 0.3333, 0.5, 0.4293], ["Ga", 0.5, 0.8333, 0.4293], ["Ga", 0.5, 0.3333, 0.4293], ["Ga", 0.6667, 0.6667, 0.4293], ["Ga", 0.8333, 1.0, 0.4293], ["Ga", 0.6667, 0.1667, 0.4293], ["Ga", 0.8333, 0.5, 0.4293], ["Ga", 0.0, 0.8333, 0.4293], ["Ga", 1.0, 0.3333, 0.4293], ["N", 0.0, 0.5, 0.4158], ["N", 0.1667, 0.8333, 0.4158], ["N", 0.0, 0.0, 0.4158], ["N", 0.1667, 0.3333, 0.4158], ["N", 0.3333, 0.6667, 0.4158], ["N", 0.3333, 0.1667, 0.4158], ["N", 0.5, 0.5, 0.4158], ["N", 0.6667, 0.8333, 0.4158], ["N", 0.5, 0.0, 0.4158], ["N", 0.6667, 0.3333, 0.4158], ["N", 0.8333, 0.6667, 0.4158], ["N", 0.8333, 0.1667, 0.4158], ["Ga", 0.0, 0.5, 0.3743], ["Ga", 0.1667, 0.8333, 0.3743], ["Ga", 0.0, 0.0, 0.3743], ["Ga", 0.1667, 0.3333, 0.3743], ["Ga", 0.3333, 0.6667, 0.3743], ["Ga", 0.3333, 0.1667, 0.3743], ["Ga", 0.5, 0.5, 0.3743], ["Ga", 0.6667, 0.8333, 0.3743], ["Ga", 0.5, 0.0, 0.3743], ["Ga", 0.6667, 0.3333, 0.3743], ["Ga", 0.8333, 0.6667, 0.3743], ["Ga", 0.8333, 0.1667, 0.3743], ["N", 0.1667, 0.6667, 0.3607], ["N", 0.3333, 1.0, 0.3607], ["N", 0.1667, 0.1667, 0.3607], ["N", 0.3333, 0.5, 0.3607], ["N", 0.5, 0.8333, 0.3607], ["N", 0.5, 0.3333, 0.3607], ["N", 0.6667, 0.6667, 0.3607], ["N", 0.8333, 1.0, 0.3607], ["N", 0.6667, 0.1667, 0.3607], ["N", 0.8333, 0.5, 0.3607], ["N", 0.0, 0.8333, 0.3607], ["N", 1.0, 0.3333, 0.3607], ["H", 0.3333, 1.0, 0.3391], ["H", 0.1667, 0.1667, 0.3391], ["H", 0.3333, 0.5, 0.3391], ["H", 0.5, 0.8333, 0.3391], ["H", 0.6667, 0.6667, 0.3391], ["H", 0.6667, 0.1667, 0.3391], ["H", 0.8333, 0.5, 0.3391], ["H", 0.0, 0.8333, 0.3391], ["H", 1.0, 0.3333, 0.3391], ["Ga", 0.9969, 0.496, 0.9997], ["Ga", 0.1683, 0.8345, 0.9982], ["Ga", 0.9999, 0.0017, 0.9998], ["Ga", 0.165, 0.3322, 0.9997], ["Ga", 0.3335, 0.6669, 0.9978], ["Ga", 0.3262, 0.1612, 0.0018], ["Ga", 0.4979, 0.5014, 0.9992], ["Ga", 0.6648, 0.8302, 0.9984], ["Ga", 0.5024, 0.0052, 0.0], ["Ga", 0.6655, 0.3337, 0.0089], ["Ga", 0.8355, 0.6692, 0.0008], ["Ga", 0.8356, 0.1659, 0.9999], ["N", 0.1655, 0.6654, 0.0123], ["N", 0.3331, 0.9981, 0.0141], ["N", 0.1634, 0.1662, 0.0146], ["N", 0.3317, 0.4998, 0.0133], ["N", 0.5011, 0.8363, 0.0123], ["N", 0.4964, 0.3323, 0.0135], ["N", 0.6656, 0.6641, 0.0135], ["N", 0.8299, 0.9969, 0.0133], ["N", 0.6706, 0.1685, 0.0146], ["N", 0.8329, 0.5017, 0.0147], ["N", 0.0036, 0.8366, 0.0135], ["N", 0.9999, 0.3329, 0.0138], ["Ga", 0.1674, 0.6672, 0.0539], ["Ga", 0.3327, 0.9987, 0.055], ["Ga", 0.1651, 0.1665, 0.0553], ["Ga", 0.3325, 0.5002, 0.0544], ["Ga", 0.5002, 0.8332, 0.0541], ["Ga", 0.4972, 0.3337, 0.0558], ["Ga", 0.6665, 0.6666, 0.0547], ["Ga", 0.8326, 0.9989, 0.0545], ["Ga", 0.6674, 0.1645, 0.0561], ["Ga", 0.8358, 0.5027, 0.0561], ["Ga", 0.0017, 0.8349, 0.0546], ["Ga", 0.0005, 0.3334, 0.0548], ["N", 0.0, 0.5, 0.0686], ["N", 0.1667, 0.8333, 0.0686], ["N", 0.0, 0.0, 0.0686], ["N", 0.1667, 0.3333, 0.0686], ["N", 0.3333, 0.6667, 0.0686], ["N", 0.3333, 0.1667, 0.0686], ["N", 0.5, 0.5, 0.0686], ["N", 0.6667, 0.8333, 0.0686], ["N", 0.5, 0.0, 0.0686], ["N", 0.6667, 0.3333, 0.0686], ["N", 0.8333, 0.6667, 0.0686], ["N", 0.8333, 0.1667, 0.0686], ["Ga", 0.0, 0.5, 0.11], ["Ga", 0.1667, 0.8333, 0.11], ["Ga", 0.0, 0.0, 0.11], ["Ga", 0.1667, 0.3333, 0.11], ["Ga", 0.3333, 0.6667, 0.11], ["Ga", 0.3333, 0.1667, 0.11], ["Ga", 0.5, 0.5, 0.11], ["Ga", 0.6667, 0.8333, 0.11], ["Ga", 0.5, 0.0, 0.11], ["Ga", 0.6667, 0.3333, 0.11], ["Ga", 0.8333, 0.6667, 0.11], ["Ga", 0.8333, 0.1667, 0.11], ["N", 0.1667, 0.6667, 0.1236], ["N", 0.3333, 1.0, 0.1236], ["N", 0.1667, 0.1667, 0.1236], ["N", 0.3333, 0.5, 0.1236], ["N", 0.5, 0.8333, 0.1236], ["N", 0.5, 0.3333, 0.1236], ["N", 0.6667, 0.6667, 0.1236], ["N", 0.8333, 1.0, 0.1236], ["N", 0.6667, 0.1667, 0.1236], ["N", 0.8333, 0.5, 0.1236], ["N", 0.0, 0.8333, 0.1236], ["N", 1.0, 0.3333, 0.1236], ["Ga", 0.1667, 0.6667, 0.1651], ["Ga", 0.3333, 1.0, 0.1651], ["Ga", 0.1667, 0.1667, 0.1651], ["Ga", 0.3333, 0.5, 0.1651], ["Ga", 0.5, 0.8333, 0.1651], ["Ga", 0.5, 0.3333, 0.1651], ["Ga", 0.6667, 0.6667, 0.1651], ["Ga", 0.8333, 1.0, 0.1651], ["Ga", 0.6667, 0.1667, 0.1651], ["Ga", 0.8333, 0.5, 0.1651], ["Ga", 0.0, 0.8333, 0.1651], ["Ga", 1.0, 0.3333, 0.1651], ["N", 0.0, 0.5, 0.1786], ["N", 0.1667, 0.8333, 0.1786], ["N", 0.0, 0.0, 0.1786], ["N", 0.1667, 0.3333, 0.1786], ["N", 0.3333, 0.6667, 0.1786], ["N", 0.3333, 0.1667, 0.1786], ["N", 0.5, 0.5, 0.1786], ["N", 0.6667, 0.8333, 0.1786], ["N", 0.5, 0.0, 0.1786], ["N", 0.6667, 0.3333, 0.1786], ["N", 0.8333, 0.6667, 0.1786], ["N", 0.8333, 0.1667, 0.1786], ["Ga", 0.0, 0.5, 0.2201], ["Ga", 0.1667, 0.8333, 0.2201], ["Ga", 0.0, 0.0, 0.2201], ["Ga", 0.1667, 0.3333, 0.2201], ["Ga", 0.3333, 0.6667, 0.2201], ["Ga", 0.3333, 0.1667, 0.2201], ["Ga", 0.5, 0.5, 0.2201], ["Ga", 0.6667, 0.8333, 0.2201], ["Ga", 0.5, 0.0, 0.2201], ["Ga", 0.6667, 0.3333, 0.2201], ["Ga", 0.8333, 0.6667, 0.2201], ["Ga", 0.8333, 0.1667, 0.2201], ["N", 0.1667, 0.6667, 0.2336], ["N", 0.3333, 1.0, 0.2336], ["N", 0.1667, 0.1667, 0.2336], ["N", 0.3333, 0.5, 0.2336], ["N", 0.5, 0.8333, 0.2336], ["N", 0.5, 0.3333, 0.2336], ["N", 0.6667, 0.6667, 0.2336], ["N", 0.8333, 1.0, 0.2336], ["N", 0.6667, 0.1667, 0.2336], ["N", 0.8333, 0.5, 0.2336], ["N", 0.0, 0.8333, 0.2336], ["N", 1.0, 0.3333, 0.2336], ["H", 0.3333, 1.0, 0.2552], ["H", 0.1667, 0.1667, 0.2552], ["H", 0.3333, 0.5, 0.2552], ["H", 0.5, 0.8333, 0.2552], ["H", 0.6667, 0.6667, 0.2552], ["H", 0.6667, 0.1667, 0.2552], ["H", 0.8333, 0.5, 0.2552], ["H", 0.0, 0.8333, 0.2552], ["H", 1.0, 0.3333, 0.2552], ["O", 0.4996, 0.3791, 0.8051], ["O", 0.975, 0.4956, 0.632], ["O", 0.0638, 0.5867, 0.8004], ["O", 0.3437, 0.8054, 0.7925], ["O", 0.1601, 0.813, 0.6326], ["Hf", 0.9646, 0.0873, 0.7756], ["O", 0.6094, 0.4535, 0.8755], ["O", 0.5602, 0.6706, 0.8614], ["O", 0.7704, 0.5707, 0.7803], ["Pr", 0.7359, 0.1791, 0.8329], ["Hf", 0.3225, 0.3204, 0.9376], ["Hf", 0.7751, 0.1899, 0.7164], ["O", 0.6649, 0.6277, 0.69], ["O", 0.3368, 0.7444, 0.7395], ["Hf", 0.9364, 0.5141, 0.7157], ["O", 0.7352, 0.2956, 0.876], ["Pr", 0.2896, 0.3175, 0.7816], ["Hf", 0.1573, 0.6855, 0.7643], ["Hf", 0.0078, 0.9893, 0.8379], ["O", 0.2983, 0.9975, 0.7074], ["O", 0.3191, 0.4851, 0.6995], ["Pr", 0.7391, 0.2704, 0.9317], ["O", 0.8386, 0.5052, 0.912], ["O", 0.9392, 0.2946, 0.9099], ["O", 0.7559, 0.3391, 0.7364], ["O", 0.2634, 0.5302, 0.783], ["O", 0.6041, 0.9925, 0.7171], ["Hf", 0.0125, 0.6526, 0.9379], ["O", 0.8519, 0.834, 0.8647], ["Pr", 0.2923, 0.9758, 0.8126], ["O", 0.485, 0.3902, 0.7474], ["O", 0.8262, 0.4965, 0.678], ["O", 0.1408, 0.0889, 0.8052], ["O", 0.8491, 0.9587, 0.8099], ["O", 0.2943, 0.4248, 0.8306], ["Hf", 0.826, 0.3176, 0.6543], ["O", 0.4772, 0.4856, 0.9603], ["O", 0.1537, 0.3029, 0.9611], ["O", 0.5663, 0.6607, 0.8031], ["O", 0.8412, 0.9836, 0.9131], ["O", 0.6701, 0.1517, 0.6773], ["O", 0.6739, 0.3457, 0.6339], ["Hf", 0.5182, 0.2467, 0.8787], ["O", 0.1543, 0.9565, 0.855], ["Pr", 0.43, 0.9909, 0.7448], ["Hf", 0.4837, 0.6556, 0.933], ["Hf", 0.5114, 0.498, 0.8394], ["O", 0.478, 0.3612, 0.684], ["O", 0.5041, 0.981, 0.6338], ["O", 0.4806, 0.1491, 0.7806], ["O", 0.5369, 0.0942, 0.9071], ["O", 0.5201, 0.0662, 0.9631], ["Hf", 0.1262, 0.4494, 0.8183], ["O", 0.1699, 0.3656, 0.6324], ["O", 0.9341, 0.4008, 0.8379], ["O", 0.3715, 0.2903, 0.8616], ["Pr", 0.3322, 0.995, 0.6604], ["Hf", 0.7799, 0.7481, 0.7954], ["O", 0.4863, 0.0956, 0.8498], ["O", 0.953, 0.6208, 0.8604], ["O", 0.9803, 0.8016, 0.6814], ["O", 0.104, 0.5224, 0.734], ["Hf", 0.9616, 0.4459, 0.8811], ["O", 0.1557, 0.2092, 0.9106], ["O", 0.6933, 0.8634, 0.6374], ["O", 0.5107, 0.505, 0.6324], ["Hf", 0.7874, 0.6298, 0.8804], ["Pr", 0.2299, 0.2705, 0.6656], ["Hf", 0.6878, 0.8456, 0.8804], ["Hf", 0.133, 0.7961, 0.8772], ["O", 0.2852, 0.9126, 0.9045], ["O", 0.6855, 0.6937, 0.9112], ["O", 0.5096, 0.8102, 0.9052], ["O", 0.4314, 0.2351, 0.9182], ["O", 0.3218, 0.1631, 0.6347], ["O", 0.2893, 0.8077, 0.8545], ["O", 0.0486, 0.0653, 0.6869], ["Hf", 0.3654, 0.0378, 0.9382], ["O", 0.106, 0.6262, 0.9041], ["O", 0.9695, 0.7809, 0.9102], ["O", 0.8313, 0.1731, 0.6321], ["O", 0.7321, 0.5966, 0.8347], ["O", 0.3035, 0.1497, 0.9634], ["O", 0.9281, 0.3325, 0.6924], ["Hf", 0.6957, 0.8848, 0.7344], ["O", 0.7595, 0.9306, 0.6914], ["O", 0.8515, 0.8706, 0.7574], ["O", 0.8385, 0.1715, 0.9612], ["O", 0.9565, 0.4843, 0.962], ["Hf", 0.4516, 0.715, 0.7782], ["O", 0.007, 0.0055, 0.6312], ["Hf", 0.457, 0.9284, 0.879], ["O", 0.9618, 0.7836, 0.8121], ["Hf", 0.6081, 0.9419, 0.6657], ["O", 0.2016, 0.889, 0.7647], ["O", 0.9921, 0.6772, 0.74], ["O", 0.5419, 0.6809, 0.7396], ["Hf", 0.8443, 0.8296, 0.9378], ["O", 0.1836, 0.8388, 0.9587], ["O", 0.8677, 0.6882, 0.9624], ["Hf", 0.5013, 0.5068, 0.7136], ["Hf", 0.9802, 0.1641, 0.9336], ["O", 0.6648, 0.7927, 0.9601], ["O", 0.8278, 0.6667, 0.6341], ["O", 0.3579, 0.6685, 0.9599], ["Hf", 0.8982, 0.9119, 0.6644], ["O", 0.1061, 0.6351, 0.6857], ["O", 0.0284, 0.2707, 0.7968], ["O", 0.6405, 0.972, 0.8598], ["O", 0.6074, 0.9097, 0.7694], ["Hf", 0.8777, 0.5519, 0.8169], ["Hf", 0.2727, 0.6363, 0.7032], ["Hf", 0.2112, 0.3218, 0.8725], ["O", 0.8494, 0.1066, 0.7442], ["Hf", 0.6391, 0.4913, 0.6584], ["O", 0.0401, 0.1642, 0.8565], ["Hf", 0.9952, 0.6671, 0.6547], ["Hf", 0.6144, 0.3579, 0.7747], ["O", 0.3609, 0.4766, 0.9102], ["Pr", 0.0788, 0.9278, 0.7262], ["O", 0.1253, 0.1391, 0.7512], ["O", 0.1418, 0.457, 0.8653], ["O", 0.9776, 0.0028, 0.9609], ["O", 0.4186, 0.7947, 0.6792], ["O", 0.7395, 0.3506, 0.8047]]}, "definitions": "The barrier for holes is the channel's valence edge less the insulator's, and that for electrons is the insulator's conduction edge less the channel's. By our own rule, the glass's valence edge passes over one filled level for every 20 anions, which in oxides usually puts it 0.2 to 0.7 eV under the highest, and with nitrogen can put it further. Its conduction edge passes over up to as many empty levels that are spread over fewer than ten atoms.", "run_times": ["r²SCAN and HSE06 on the channel's crystal in our DFT code (4 atoms): 11 s on 16 vCPUs (Intel Xeon).", "melt, quench and vibrations of the glass with PET-MAD, 6 runs (87 atoms): 1,270 to 1,957 s each on 4 vCPUs (AMD EPYC).", "r²SCAN relaxation of the glass in our DFT code, 6 runs (87 atoms): 166 to 411 s each on 16 vCPUs (AMD EPYC, Intel Xeon).", "levels of the glass in our DFT code, once with HSE06 and twice with dielectric-dependent PBE0, 6 runs (87 atoms): 377 to 955 s each on 16 vCPUs (AMD EPYC, Intel Xeon).", "melt and quench of the insulator on the channel with PET-MAD, 10 runs (293 atoms): 583 to 1,650 s each on 16 vCPUs (AMD EPYC, Intel Xeon).", "r²SCAN relaxation of the stack in our DFT code, 10 runs (383 atoms): 547 to 2,046 s each on 16 vCPUs (AMD EPYC, Intel Xeon)."]}